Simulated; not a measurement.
{"formula": "Cs4NaCe3Se8", "space_group": "R-3m", "property": "electric field gradients and quadrupole couplings", "method": {"name": "r²SCAN+rVV10", "program": "dft", "known_error": "In our tests on 74 crystals, none a known magnet or with a U, 83 quadrupole couplings lay typically 10% from the measured ones, but small ones can be far off, and in four salts with nearly degenerate d orbitals Fe's Mössbauer splittings were mostly 1.6 to 3 times too large."}, "notes": ["The gradients are for atoms at rest. Vzz is the tensor's principal value of largest size. A coupling is the size of eQVzz/h, for the isotope's tabulated quadrupole moment Q (Stone, IAEA, INDC(NDS)-0833, 2021). A site's number counts its element's sites in the structure's order.", "Spin–orbit coupling is left out, which can move the gradients at and beside Ce. In our tests it moved some heavy elements' by next to nothing, and Bi's in Bi₂Se₃ by over half.", "The gradients are those of the magnetic state, whose order, uneven filling of the orbitals or slight distortion can give a site a gradient or an asymmetry that the structure's symmetry forbids. Where it makes a site's atoms differ, the largest is given. An NQR line leaves out the hyperfine field of that order, which would split it.", "The remaining notes are on the crystal's structure and ground state.", "r²SCAN leaves the 4f electron of trivalent Ce at the Fermi level, which can make an insulator a metal. A partly filled 4f shell has several states in r²SCAN, and a calculation can end in one that is up to 0.1 eV per atom above the lowest.", "r²SCAN+rVV10 can give a metal moments that are too large, or that the real one lacks, and can choose the wrong order."], "caution": "The crystal's structure or ground state is in some doubt; see the notes after the results.", "values": {"sites": {"Cs1": {"Vzz_1e21_V_per_m2": -16.0, "asymmetry": 0.0, "isotope": "133Cs", "quadrupole_coupling_size_MHz": 1.33, "highest_NQR_line_MHz": 0.284}, "Cs2": {"Vzz_1e21_V_per_m2": -12.7, "asymmetry": 0.15, "isotope": "133Cs", "quadrupole_coupling_size_MHz": 1.05, "highest_NQR_line_MHz": 0.225}, "Na": {"Vzz_1e21_V_per_m2": 0.29, "asymmetry": 0.0, "Vzz_axis": "along c", "isotope": "23Na", "quadrupole_coupling_size_MHz": 0.718, "highest_NQR_line_MHz": 0.359}, "Ce": {"Vzz_1e21_V_per_m2": null}, "Se1": {"Vzz_1e21_V_per_m2": -0.44, "asymmetry": 0.0}, "Se2": {"Vzz_1e21_V_per_m2": -3.29, "asymmetry": 0.12}}}, "structure": {"cell": {"a": 8.677, "c": 24.764}, "sites": [["Cs", "3a", 0, 0, 0], ["Cs", "9e", 0.5, 0, 0], ["Na", "3b", 0, 0, 0.5], ["Ce", "9d", 0.5, 0, 0.5], ["Se", "6c", 0, 0, 0.23], ["Se", "18h", 0.1585, 0.8415, 0.1047]], "relaxed_in": "r²SCAN+rVV10", "starting_structure": "a calculated one from the Alexandria database"}, "ground_state": {"method": "r²SCAN+rVV10", "program": "dft", "energy_above_hull_meV_per_atom": 17, "magnetic_order": "ferromagnetic", "kind_of_order_is_decided_in_this_method": false}, "notes_on_the_results": {"notes": ["In 10²¹ V/m², Vzz comes out as +8.05 (asymmetry 0.04) at Ce. That isn't given as a value, since the f shell may be partly filled, and this calculation can't be relied on for which of its orbitals are filled.", "At Cs1, Cs2, Se1 and Se2, a coarser mesh of k-points may change the gradient by up to a quarter, or by 0.04 × 10²¹ V/m² where it is small.", "The remaining notes are on the crystal's structure and ground state.", "The magnetic order is undecided, since the lowest states are too close to rank with confidence.", "The ground state's Fermi level lies less than 0.1 eV above a gap of about 0.6 eV, with 1 electron between them for every 16 atoms, and less than 0.1 eV below a gap of about 0.4 eV, with 2 holes between them for every 16 atoms."]}, "run_times": {"this_property": ["r²SCAN+rVV10 single point with electric field gradients, 2 runs (16 atoms, spin-polarised): 2.3 min (196 k-points) and 5.3 min (432 k-points) on 16 vCPUs (Intel Xeon)."]}}